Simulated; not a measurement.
{"material": "amorphous SiO₂/largely crystalline HfO₂ with an oxide layer of 75% Nb and 25% Dy", "family": "dipole layers between amorphous silica and largely crystalline hafnia", "design": {"dopant": "Dy", "codopant": "Nb", "share": 75}, "added_cations_1e14_per_cm2": {"Dy": 1.81, "Nb": 5.44}, "method": "Learned potentials made this structure. NEP89 quenched the two films, and PET-MAD relaxed them, and then, with every mass set to 25 u, melted the middle of the stack at 5000 K, held it at 3200 K for 4.5 ps, cooled it to 1400 K in 9 ps and then to 100 K, and relaxed it. r²SCAN in our DFT code at 500 eV (PAW, Γ point, dipole correction) then relaxed it for up to 12 steps, towards 0.12 eV/Å. Atoms tagged 0 stayed where the potentials put them, and those tagged 2 moved as one body. The undoped stacks' and crystalline oxides' values were calculated beforehand in our DFT code, with the same PAW files. A threshold shift is the vacuum step of a blank, which is the same stack with a layer of HfO₂, less this stack's. The learned potential is poor for open 4f shells, so it melted Y in place of Dy, and only the DFT relaxation tells the two apart. There Dy is trivalent, with its 4f electrons held in the core, so their levels are left out of the gap.", "check_against_measurements": "This method missed its check: for six elements, differences between mean shifts were 0.32 V off, where 0.25 was allowed and predicting no change gives 0.44. That supports a large change's direction, and not its size. The other quantities are unchecked. Measured with Dy alone, in other stacks: about −0.25 V from a 1 nm cap, of which an unknown share reached the interface (Van Elshocht et al., Journal of Vacuum Science and Technology B 27, 209, 2009). No measured shift was compared for Nb.", "limits": "There is no silicon channel, gate metal or fixed charge, and the layer was put at the interface by hand. The potentials have no explicit long-range electrostatics. PET-MAD's energies favour large dipoles more than r²SCAN's do, so it probably exaggerates differences between layers. The slab's free faces can set its gap. The melt's height is fixed by an assumed volume for each oxide, which the added thickness mostly repeats.", "note": "This is one small glass. Its step scatters from glass to glass by 0.6 to 1.2 V, depending on the layer, so only the mean of many is a prediction. A state's shares are as our DFT code divides it among the atoms, and another division would give other shares.", "caution": "Some of these results are doubtful; see the notes after them.", "zero_of_the_shifts": "The blank only adds HfO₂ to HfO₂, which should shift nothing, yet its vacuum step lies 0.26 ± 0.05 V from that of the stack with no layer, for an unknown cause. So the zero of these shifts is unsure by about that much, and those from the blank were mostly more negative than the measured ones. This layer's mean shift is negative from the blank and positive from the stack with no layer, so the calculation doesn't show which way it moves a threshold.", "threshold_shift_of_all_cells_V": {"mean": -0.151, "standard_error": 0.07, "cells": 128, "mean_from_the_stack_with_no_layer": 0.113}, "r2SCAN": {"vacuum_step_hafnia_less_silica_eV": -0.557, "slab_gap_eV": 3.27, "highest_filled_state_shares": {"Si": 0.02, "O": 0.94, "Hf": 0.0, "Nb": 0.01, "Dy": 0.03}, "lowest_empty_state_shares": {"Si": 0.01, "O": 0.34, "Hf": 0.04, "Nb": 0.61, "Dy": 0.01}, "threshold_shift_V": -0.983, "largest_force_left_eV_per_angstrom": 0.082, "dopants": {"Dy": {"effective_coordination_number": 5.49, "oxygen_bond_angstrom": 2.239, "share_of_its_oxygens_on_Si": 0.09, "share_of_its_oxygens_on_Hf": 0.55}, "Nb": {"effective_coordination_number": 4.92, "oxygen_bond_angstrom": 1.924, "share_of_its_oxygens_on_Si": 0.22, "share_of_its_oxygens_on_Hf": 0.56}}, "Si_O_Si_bridges": 43, "oxygens_on_one_Si": 10, "O_O_bonds": 0}, "structure_from_the_learned_potentials": {"cell_angstrom": [10.5, 10.5, 30.0], "elements": "Si O Si O O O O Si Si Si O Si Si O O O O O Si O O O Si Si O O Si O O Si Si O Si O O O O O Si O O Si O O O O O Si Si O O O O Si Si O O O O O O Si Si O O O O Si O Si O O O Hf Hf O Hf Hf O Hf Hf O O O O O O O O O Hf Hf Hf O O O O O O O Hf Hf Hf Hf O O O O Hf O O O Hf O O Hf O O O O O Hf O O O O O Hf O O O O Hf O Hf Hf Hf Hf O O O O O Hf O Nb O O O Dy Dy O O O O Nb Nb Nb O O Nb O O O O O O O O Nb", "tags": "11111001000011011001110101010110000100111000010100101100000111001011101122211121121121111122211112121112121211111212221211212212111211111211122111111111111111111111111111", "positions_angstrom": [[6.228, 7.006, 9.625], [10.385, 3.829, 13.315], [3.869, 4.146, 12.089], [1.449, 1.472, 13.877], [7.296, 0.113, 11.845], [4.228, 0.771, 6.084], [3.615, 0.023, 8.439], [0.31, 6.205, 10.23], [8.544, 1.323, 6.2], [1.654, 8.799, 6.704], [7.317, 7.693, 6.181], [6.32, 3.353, 6.236], [9.584, 3.811, 11.892], [6.712, 3.358, 10.137], [10.498, 6.438, 8.625], [6.476, 5.988, 10.859], [10.412, 4.698, 10.768], [3.289, 8.769, 6.535], [4.272, 9.977, 7.054], [6.55, 8.566, 10.107], [8.153, 1.518, 13.648], [9.361, 6.286, 13.841], [1.027, 1.058, 5.915], [5.9, 2.291, 9.25], [3.034, 5.487, 8.101], [6.605, 0.706, 9.448], [7.544, 6.204, 6.824], [9.954, 7.156, 11.218], [8.376, 9.32, 8.064], [4.227, 10.137, 12.801], [6.69, 4.447, 11.359], [3.107, 3.1, 7.21], [0.102, 6.146, 7.046], [7.594, 2.522, 5.651], [7.888, 10.376, 5.784], [9.276, 2.301, 11.427], [9.104, 5.886, 6.517], [1.35, 9.315, 8.246], [2.759, 2.478, 10.09], [9.244, 0.091, 10.319], [1.914, 6.589, 10.259], [2.081, 4.222, 7.745], [1.308, 1.248, 7.521], [0.946, 4.78, 6.738], [2.177, 1.953, 5.137], [2.911, 2.875, 11.649], [8.712, 1.345, 7.844], [6.308, 10.072, 10.722], [7.343, 9.203, 6.784], [6.665, 4.953, 6.244], [5.2, 8.938, 13.402], [1.139, 9.95, 5.657], [4.798, 10.298, 11.267], [3.321, 6.08, 9.605], [8.544, 0.18, 8.968], [5.803, 9.532, 7.176], [6.145, 2.661, 7.714], [0.892, 7.412, 6.396], [7.179, 6.339, 8.403], [8.103, 4.477, 12.102], [1.838, 3.54, 9.235], [8.711, 0.944, 12.215], [2.012, 0.276, 8.632], [4.918, 3.121, 5.399], [3.85, 5.058, 10.746], [10.025, 1.533, 5.555], [1.966, 1.052, 10.034], [9.671, 7.48, 12.808], [4.33, 2.329, 9.607], [3.613, 2.255, 5.91], [4.611, 7.057, 9.329], [8.163, 8.195, 12.848], [2.136, 9.698, 23.014], [9.142, 8.027, 24.144], [0.403, 5.59, 22.536], [0.571, 9.011, 20.806], [9.152, 2.714, 21.96], [1.697, 3.444, 14.295], [9.152, 4.601, 23.041], [4.013, 5.947, 18.033], [5.622, 7.965, 20.424], [7.393, 6.782, 24.272], [7.44, 4.271, 15.069], [7.476, 1.106, 21.733], [5.64, 1.634, 23.718], [1.673, 9.542, 18.591], [2.139, 6.534, 18.777], [3.977, 6.463, 20.569], [5.91, 6.167, 14.025], [3.461, 4.123, 18.479], [3.883, 0.299, 23.551], [7.384, 0.298, 23.563], [5.64, 8.035, 24.138], [3.969, 5.546, 16.07], [3.897, 3.682, 21.516], [0.74, 7.387, 16.855], [0.327, 6.391, 20.519], [3.895, 9.221, 24.854], [0.889, 9.828, 15.554], [9.143, 1.631, 23.734], [0.399, 0.385, 19.794], [9.431, 4.863, 15.187], [4.12, 0.609, 19.717], [3.903, 5.593, 22.534], [3.797, 9.1, 20.396], [2.142, 1.635, 23.716], [7.208, 6.28, 20.534], [2.131, 7.128, 22.337], [7.549, 5.85, 18.494], [3.88, 1.137, 21.741], [9.259, 1.852, 20.037], [7.334, 9.006, 20.781], [2.156, 2.688, 21.93], [5.653, 4.607, 23.031], [6.896, 8.237, 15.652], [0.382, 0.297, 23.561], [5.633, 7.127, 22.332], [3.892, 6.78, 24.275], [9.032, 5.714, 16.944], [0.388, 9.217, 24.863], [9.292, 2.954, 16.273], [7.443, 0.492, 19.742], [7.382, 9.22, 24.863], [2.646, 2.538, 15.96], [2.152, 4.605, 23.033], [0.393, 6.776, 24.281], [7.4, 3.653, 21.571], [7.408, 5.591, 22.534], [0.415, 3.676, 21.521], [5.705, 1.79, 20.043], [5.222, 2.952, 15.374], [5.642, 9.7, 23.002], [2.203, 2.732, 17.99], [9.175, 9.913, 19.372], [0.201, 5.996, 18.318], [9.213, 8.158, 20.545], [5.64, 2.706, 21.941], [2.139, 8.03, 24.143], [8.499, 4.208, 19.001], [7.833, 1.514, 17.92], [0.46, 1.12, 21.74], [9.146, 7.124, 22.336], [9.136, 9.694, 23.017], [2.189, 7.757, 20.383], [3.536, 7.885, 17.19], [1.018, 10.151, 13.66], [2.23, 1.744, 19.908], [3.198, 4.533, 13.488], [3.703, 1.193, 17.824], [5.366, 9.053, 17.001], [7.405, 2.034, 15.484], [4.362, 0.939, 13.759], [5.472, 3.94, 12.326], [6.086, 5.022, 17.3], [3.437, 9.934, 15.852], [9.341, 2.711, 18.131], [4.099, 1.176, 15.686], [1.856, 8.822, 16.874], [0.872, 4.593, 15.612], [5.766, 9.923, 18.99], [5.574, 4.771, 15.448], [0.428, 8.284, 13.363], [9.058, 7.213, 18.824], [5.754, 7.206, 18.526], [0.563, 4.013, 18.336], [9.976, 0.036, 12.709], [2.686, 9.699, 12.766], [5.816, 0.545, 16.149], [0.402, 1.479, 18.034], [6.646, 7.849, 13.908]]}, "structure_after_r2SCAN": {"cell_angstrom": [10.5, 10.5, 30.0], "elements": "Si O Si O O O O Si Si Si O Si Si O O O O O Si O O O Si Si O O Si O O Si Si O Si O O O O O Si O O Si O O O O O Si Si O O O O Si Si O O O O O O Si Si O O O O Si O Si O O O Hf Hf O Hf Hf O Hf Hf O O O O O O O O O Hf Hf Hf O O O O O O O Hf Hf Hf Hf O O O O Hf O O O Hf O O Hf O O O O O Hf O O O O O Hf O O O O Hf O Hf Hf Hf Hf O O O O O Hf O Nb O O O Dy Dy O O O O Nb Nb Nb O O Nb O O O O O O O O Nb", "tags": "11111001000011011001110101010110000100111000010100101100000111001011101122211121121121111122211112121112121211111212221211212212111211111211122111111111111111111111111111", "positions_angstrom": [[6.294, 7.013, 9.649], [10.556, 3.976, 13.234], [3.977, 4.163, 12.028], [1.555, 1.489, 13.834], [7.463, 0.252, 11.791], [4.228, 0.771, 6.084], [3.615, 0.023, 8.439], [0.4, 6.261, 10.213], [8.544, 1.323, 6.2], [1.654, 8.799, 6.704], [7.317, 7.693, 6.181], [6.32, 3.353, 6.236], [9.741, 3.822, 11.828], [6.814, 3.335, 10.085], [10.498, 6.438, 8.625], [6.577, 5.971, 10.854], [10.505, 4.76, 10.713], [3.289, 8.769, 6.535], [4.272, 9.977, 7.054], [6.673, 8.554, 10.139], [8.645, 1.416, 13.572], [9.113, 6.509, 13.761], [1.027, 1.058, 5.915], [5.957, 2.267, 9.248], [3.034, 5.487, 8.101], [6.697, 0.676, 9.423], [7.544, 6.204, 6.824], [10.118, 7.237, 11.225], [8.376, 9.32, 8.064], [4.505, 10.05, 12.874], [6.805, 4.417, 11.314], [3.107, 3.1, 7.21], [0.102, 6.146, 7.046], [7.594, 2.522, 5.651], [7.888, 10.376, 5.784], [9.567, 2.307, 11.334], [9.104, 5.886, 6.517], [1.35, 9.315, 8.246], [2.811, 2.463, 10.09], [9.34, 0.106, 10.268], [1.999, 6.649, 10.218], [2.081, 4.222, 7.745], [1.308, 1.248, 7.521], [0.946, 4.78, 6.738], [2.177, 1.953, 5.137], [2.988, 2.894, 11.64], [8.712, 1.345, 7.844], [6.462, 10.069, 10.763], [7.343, 9.203, 6.784], [6.665, 4.953, 6.244], [5.548, 8.903, 13.456], [1.139, 9.95, 5.657], [4.96, 10.234, 11.307], [3.389, 6.102, 9.576], [8.544, 0.18, 8.968], [5.803, 9.532, 7.176], [6.145, 2.661, 7.714], [0.892, 7.412, 6.396], [7.179, 6.339, 8.403], [8.224, 4.398, 12.038], [1.885, 3.524, 9.237], [9.039, 0.881, 12.053], [2.012, 0.276, 8.632], [4.918, 3.121, 5.399], [3.93, 5.053, 10.678], [10.025, 1.533, 5.555], [1.997, 1.049, 10.039], [9.778, 7.654, 12.771], [4.394, 2.287, 9.627], [3.613, 2.255, 5.91], [4.683, 7.078, 9.327], [8.369, 8.508, 12.686], [2.697, 9.833, 22.867], [9.703, 8.162, 23.997], [0.964, 5.725, 22.389], [1.112, 9.15, 20.689], [9.715, 2.847, 21.817], [1.908, 3.472, 14.237], [9.713, 4.736, 22.894], [4.52, 6.042, 17.979], [6.165, 8.111, 20.288], [7.954, 6.917, 24.125], [7.834, 4.281, 15.018], [8.035, 1.245, 21.588], [6.202, 1.77, 23.571], [2.245, 9.627, 18.488], [2.638, 6.668, 18.661], [4.535, 6.592, 20.397], [6.205, 6.114, 13.933], [3.919, 4.239, 18.453], [4.444, 0.434, 23.404], [7.946, 0.434, 23.416], [6.201, 8.17, 23.991], [4.343, 5.475, 16.036], [4.46, 3.816, 21.384], [1.24, 7.441, 16.713], [0.857, 6.531, 20.382], [4.456, 9.356, 24.707], [1.329, 9.874, 15.52], [9.704, 1.766, 23.587], [0.942, 0.515, 19.66], [9.723, 5.034, 15.051], [4.675, 0.751, 19.584], [4.464, 5.729, 22.387], [4.342, 9.238, 20.276], [2.703, 1.77, 23.569], [7.755, 6.413, 20.396], [2.692, 7.263, 22.19], [8.04, 5.979, 18.359], [4.445, 1.276, 21.594], [9.803, 1.99, 19.882], [7.88, 9.147, 20.64], [2.718, 2.827, 21.793], [6.214, 4.742, 22.884], [7.343, 8.168, 15.579], [0.943, 0.432, 23.414], [6.194, 7.262, 22.185], [4.454, 6.915, 24.128], [9.451, 5.868, 16.813], [0.949, 9.352, 24.716], [9.781, 3.076, 16.111], [7.989, 0.617, 19.595], [7.943, 9.355, 24.716], [3.018, 2.623, 15.822], [2.713, 4.74, 22.886], [0.954, 6.911, 24.134], [7.964, 3.793, 21.431], [7.969, 5.726, 22.387], [0.98, 3.815, 21.373], [6.263, 1.925, 19.897], [5.644, 2.974, 15.247], [6.203, 9.835, 22.855], [2.701, 2.856, 17.872], [9.727, 10.042, 19.237], [0.701, 6.118, 18.174], [9.756, 8.287, 20.404], [6.211, 2.842, 21.802], [2.7, 8.165, 23.996], [9.01, 4.324, 18.835], [8.37, 1.596, 17.76], [0.999, 1.264, 21.598], [9.707, 7.259, 22.189], [9.697, 9.829, 22.87], [2.717, 7.912, 20.239], [4.065, 7.897, 17.004], [1.271, 10.16, 13.614], [2.769, 1.857, 19.774], [3.332, 4.611, 13.409], [4.257, 1.382, 17.693], [5.856, 9.131, 16.87], [7.89, 2.061, 15.376], [4.626, 0.935, 13.703], [5.57, 3.909, 12.25], [6.523, 5.131, 17.221], [3.89, 10.022, 15.848], [9.862, 2.835, 17.97], [4.55, 1.275, 15.624], [2.371, 8.878, 16.766], [1.177, 4.785, 15.425], [6.294, 10.055, 18.851], [5.953, 4.808, 15.387], [0.547, 8.266, 13.508], [9.578, 7.334, 18.696], [6.286, 7.349, 18.398], [1.062, 4.134, 18.141], [10.361, -0.037, 12.424], [2.957, 9.597, 12.872], [6.285, 0.604, 15.987], [0.927, 1.593, 17.896], [7.055, 7.773, 13.853]]}, "notes_on_the_results": {"known_limit": "Where our DFT code holds a lanthanide's 4f shell in the core, it uses pslibrary's PAW files with an added f projector. That projector was set by agreement with VASP, so a repeat in VASP isn't wholly independent. "}, "run_times": ["melt and quench of 2 cells with the learned potential PET-MAD, 64 runs (170 atoms): 2,602 to 6,623 s each on 4 vCPUs (AMD EPYC, Intel Xeon).", "r²SCAN relaxation in our DFT code, 128 runs (170 atoms): 112 to 731 s each on 16 vCPUs (AMD EPYC, Intel Xeon).", "HSE06 single point in our DFT code, 4 runs (170 atoms): 587 to 910 s each on 16 vCPUs (AMD EPYC, Intel Xeon)."]}